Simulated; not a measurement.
{"formula": "K7SrY2B15O30", "space_group": "R32", "property": "band gap", "method": {"name": "HSE06, without phonons or spin–orbit coupling, but for the values that name the coupling", "program": "dft"}, "notes": ["Coordinates of k are in the reciprocal axes of the conventional cell."], "values": {"band_gap_eV": 6.22, "gap_type": "indirect", "valence_top_at": "zone-boundary point k = (0.5, 0.5, 0)", "conduction_bottom_at": "Γ", "least_direct_gap_eV": 6.26, "least_direct_gap_at": "Γ", "band_gap_with_spin_orbit_eV": 6.22}, "structure": {"cell": {"a": 13.114, "c": 15.404}, "sites": [["K", "3a", 0, 0, 0], ["K", "9d", 0.4875, 0, 0], ["K", "9e", 0.4641, 0, 0.5], ["Sr", "3b", 0, 0, 0.5], ["Y", "6c", 0, 0, 0.2735], ["B", "9d", 0.7473, 0, 0], ["B", "18f", 0.0799, 0.548, 0.2821], ["B", "18f", 0.0987, 0.871, 0.1326], ["O", "18f", 0.0035, 0.8148, 0.0776], ["O", "18f", 0.0062, 0.476, 0.2155], ["O", "18f", 0.0369, 0.5985, 0.3391], ["O", "18f", 0.0429, 0.1442, 0.6223], ["O", "18f", 0.0609, 0.1639, 0.1983]], "relaxed_in": "r²SCAN", "starting_structure": "a measured one from the Crystallography Open Database"}, "ground_state": {"method": "r²SCAN", "program": "dft", "energy_above_hull_meV_per_atom": 1, "band_gap_eV": 5.06, "magnetic_order": "none"}, "notes_on_the_results": {"notes": ["Spin–orbit coupling doesn't change the gap in r²SCAN on this structure, and so is taken not to change HSE06's."], "on_the_method": {"known_error": "In our tests on 19 crystals other than halides to which it gave over 6 eV, HSE06 missed the measured gap, mostly an edge of absorption, by 0.65 eV on average, and was usually too narrow."}}, "run_times": {"this_property": ["HSE06 single point (55 atoms, 2×2×2 k-mesh): 24 s on 16 vCPUs (AMD EPYC).", "r²SCAN+SOC single point with band energies (55 atoms, 3×3×3 k-mesh, with a search for the band edges over many further k-points): 3.1 min on 16 vCPUs (AMD EPYC).", "Together these used 56 vCPU-minutes.", "Of these, the runs added for a study of the band edges with spin–orbit coupling (methods run: r²SCAN+SOC) used 49 vCPU-minutes.", "A calculation may also rest on runs that weren't added for it."]}}